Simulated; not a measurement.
{"series": "added X (5.0 per nm², or 1/3 for each (1×1) cell of the unreconstructed face), on bare Pt(111)", "what_changes": "the halogen X", "about": "These values are gathered from the members' own records, and the series may have further members that aren't given here. A pair of members is compared in the methods that have both. The methods disagree on it if two put it in opposite orders, each by more than any stated margin, and it's otherwise too close to tell if one is within that margin. Signs are counted likewise. A percentage is null where the mean size is within the margin. Agreement between methods doesn't show that they're right.", "quantities": [{"quantity": "the mean energy of 1/2 X₂(g) → X(surface), in eV", "methods_and_checks": ["r²SCAN+rVV10, on the lowest structures that a search on learned potentials and DFT's relaxations found. A mean or a change counts from the starting surface. RPBE and rev-vdW-DF2 are single points on the r²SCAN+rVV10 structures and lattice, and of those only rev-vdW-DF2 has dispersion. The cell keeps the untreated lattice, so a modified layer can be strained. Energies have no zero-point, thermal or spin–orbit terms, and none is a barrier. Against measurements, r²SCAN+rVV10 overbound atoms on metals by a mean 12% of their bonds (28% for halogens), where RPBE erred by 5%, and its shifts of levels were off by 38%. Both missed our marks."], "members": [{"member": "Cl", "note": "The added atoms lie on the surface, and break none of its back bonds. Its own record lists a doubt.", "r²SCAN+rVV10": -1.59, "RPBE": -0.85, "rev-vdW-DF2": -1.37}, {"member": "Br", "note": "The added atoms lie on the surface, and break none of its back bonds. Its own record lists a doubt.", "r²SCAN+rVV10": -1.65, "RPBE": -0.81, "rev-vdW-DF2": -1.41}, {"member": "I", "note": "The added atoms lie on the surface, and break none of its back bonds. Its own record lists a doubt.", "r²SCAN+rVV10": -1.88, "RPBE": -0.94, "rev-vdW-DF2": -1.64}], "agreement": {"margin": 0.03, "all methods": {"on_each_member's_sign": {"agree": 3, "disagree": 0}, "on_each_pair's_order": {"agree": 2, "disagree": 1}}, "RPBE against r²SCAN+rVV10": {"on_each_member's_sign": {"agree": 3, "disagree": 0}, "on_each_pair's_order": {"agree": 2, "disagree": 1}, "mean_difference": 0.84, "mean_absolute_difference_as_percent_of_the_mean_size": 49.2, "mean_absolute_difference_in_changes_between_members_as_percent_of_their_mean_size": 69.0}, "rev-vdW-DF2 against r²SCAN+rVV10": {"on_each_member's_sign": {"agree": 3, "disagree": 0}, "on_each_pair's_order": {"agree": 3, "disagree": 0}, "mean_difference": 0.233, "mean_absolute_difference_as_percent_of_the_mean_size": 13.7, "mean_absolute_difference_in_changes_between_members_as_percent_of_their_mean_size": 6.9}}}, {"quantity": "the change of the work function, in eV", "methods_and_checks": ["r²SCAN+rVV10, on the lowest structures that a search on learned potentials and DFT's relaxations found. A mean or a change counts from the starting surface. RPBE and rev-vdW-DF2 are single points on the r²SCAN+rVV10 structures and lattice, and of those only rev-vdW-DF2 has dispersion. The cell keeps the untreated lattice, so a modified layer can be strained. Energies have no zero-point, thermal or spin–orbit terms, and none is a barrier. Against measurements, r²SCAN+rVV10 overbound atoms on metals by a mean 12% of their bonds (28% for halogens), where RPBE erred by 5%, and its shifts of levels were off by 38%. Both missed our marks."], "members": [{"member": "Cl", "note": "Its own record lists a doubt.", "r²SCAN+rVV10": -0.18, "RPBE": -0.16, "rev-vdW-DF2": -0.28}, {"member": "Br", "note": "Its own record lists a doubt.", "r²SCAN+rVV10": -0.79, "RPBE": -0.78, "rev-vdW-DF2": -0.9}, {"member": "I", "note": "Its own record lists a doubt.", "r²SCAN+rVV10": -1.34, "RPBE": -1.3, "rev-vdW-DF2": -1.44}], "agreement": {"margin": 0.03, "all methods": {"on_each_member's_sign": {"agree": 3, "disagree": 0}, "on_each_pair's_order": {"agree": 3, "disagree": 0}}, "RPBE against r²SCAN+rVV10": {"on_each_member's_sign": {"agree": 3, "disagree": 0}, "on_each_pair's_order": {"agree": 3, "disagree": 0}, "mean_difference": 0.0233, "mean_absolute_difference_as_percent_of_the_mean_size": 3.0, "mean_absolute_difference_in_changes_between_members_as_percent_of_their_mean_size": 2.6}, "rev-vdW-DF2 against r²SCAN+rVV10": {"on_each_member's_sign": {"agree": 3, "disagree": 0}, "on_each_pair's_order": {"agree": 3, "disagree": 0}, "mean_difference": -0.103, "mean_absolute_difference_as_percent_of_the_mean_size": 13.4, "mean_absolute_difference_in_changes_between_members_as_percent_of_their_mean_size": 0.9}}}, {"quantity": "the energy to take off Pt(g), in eV", "methods_and_checks": ["r²SCAN+rVV10. Each value is one local removal from the lowest structure that a search found, with ligands from within 5 Å. What stays behind was only relaxed, so a value is an upper bound, and can jump by several eV between members with the atom that was within reach and how well its hole heals. All the methods share those structures, so their agreement doesn't make such a jump a trend in etching. None has been checked against a measurement. RPBE and rev-vdW-DF2 are single points on the r²SCAN+rVV10 structures and lattice, and of those only rev-vdW-DF2 has dispersion. The cell keeps the untreated lattice, so a modified layer can be strained. Energies have no zero-point, thermal or spin–orbit terms, and none is a barrier."], "members": [{"member": "Cl", "note": "Bonds cut: 9 Pt–Pt and 1 Pt–Cl. Its own record lists a doubt.", "r²SCAN+rVV10": 6.23, "RPBE": 4.83, "rev-vdW-DF2": 6.04}, {"member": "Br", "note": "Bonds cut: 9 Pt–Pt and 1 Pt–Br. Its own record lists a doubt.", "r²SCAN+rVV10": 6.29, "RPBE": 4.72, "rev-vdW-DF2": 6.06}, {"member": "I", "note": "Bonds cut: 9 Pt–Pt and 1 Pt–I. Its own record lists a doubt.", "r²SCAN+rVV10": 6.55, "RPBE": 5.01, "rev-vdW-DF2": 6.32}], "agreement": {"margin": 0.03, "all methods": {"on_each_member's_sign": {"agree": 3, "disagree": 0}, "on_each_pair's_order": {"agree": 2, "disagree": 1}}, "RPBE against r²SCAN+rVV10": {"on_each_member's_sign": {"agree": 3, "disagree": 0}, "on_each_pair's_order": {"agree": 2, "disagree": 1}, "mean_difference": -1.5, "mean_absolute_difference_as_percent_of_the_mean_size": 23.6, "mean_absolute_difference_in_changes_between_members_as_percent_of_their_mean_size": 53.1}, "rev-vdW-DF2 against r²SCAN+rVV10": {"on_each_member's_sign": {"agree": 3, "disagree": 0}, "on_each_pair's_order": {"agree": 2, "disagree": 0, "too_close_to_tell": 1}, "mean_difference": -0.217, "mean_absolute_difference_as_percent_of_the_mean_size": 3.4, "mean_absolute_difference_in_changes_between_members_as_percent_of_their_mean_size": 12.5}}}, {"quantity": "the energy to take off PtX₂(g), in eV", "methods_and_checks": ["r²SCAN+rVV10. Each value is one local removal from the lowest structure that a search found, with ligands from within 5 Å. What stays behind was only relaxed, so a value is an upper bound, and can jump by several eV between members with the atom that was within reach and how well its hole heals. All the methods share those structures, so their agreement doesn't make such a jump a trend in etching. None has been checked against a measurement. RPBE and rev-vdW-DF2 are single points on the r²SCAN+rVV10 structures and lattice, and of those only rev-vdW-DF2 has dispersion. The cell keeps the untreated lattice, so a modified layer can be strained. Energies have no zero-point, thermal or spin–orbit terms, and none is a barrier."], "members": [{"member": "Cl", "note": "Bonds cut: 9 Pt–Pt and 4 Pt–Cl. It had 1 of its 2 ligands, and took 1 from other atoms. Its own record lists a doubt.", "r²SCAN+rVV10": 4.71, "RPBE": 2.25, "rev-vdW-DF2": 4.21}, {"member": "Br", "note": "Bonds cut: 9 Pt–Pt and 5 Pt–Br. It had 1 of its 2 ligands, and took 1 from other atoms. With the rest in its lowest known form it would be 5.06 eV in r²SCAN+rVV10. Its own record lists a doubt.", "r²SCAN+rVV10": 5.58, "RPBE": 2.95, "rev-vdW-DF2": 5.02}, {"member": "I", "note": "Bonds cut: 9 Pt–Pt and 5 Pt–I. It had 1 of its 2 ligands, and took 1 from other atoms. With the rest in its lowest known form it would be 6.15 eV in r²SCAN+rVV10. Its own record lists a doubt.", "r²SCAN+rVV10": 6.4, "RPBE": 3.45, "rev-vdW-DF2": 5.74}], "agreement": {"margin": 0.03, "all methods": {"on_each_member's_sign": {"agree": 3, "disagree": 0}, "on_each_pair's_order": {"agree": 3, "disagree": 0}}, "RPBE against r²SCAN+rVV10": {"on_each_member's_sign": {"agree": 3, "disagree": 0}, "on_each_pair's_order": {"agree": 3, "disagree": 0}, "mean_difference": -2.68, "mean_absolute_difference_as_percent_of_the_mean_size": 48.2, "mean_absolute_difference_in_changes_between_members_as_percent_of_their_mean_size": 29.0}, "rev-vdW-DF2 against r²SCAN+rVV10": {"on_each_member's_sign": {"agree": 3, "disagree": 0}, "on_each_pair's_order": {"agree": 3, "disagree": 0}, "mean_difference": -0.573, "mean_absolute_difference_as_percent_of_the_mean_size": 10.3, "mean_absolute_difference_in_changes_between_members_as_percent_of_their_mean_size": 9.5}}}, {"quantity": "the energy to take off PtX₄(g), in eV", "methods_and_checks": ["r²SCAN+rVV10. Each value is one local removal from the lowest structure that a search found, with ligands from within 5 Å. What stays behind was only relaxed, so a value is an upper bound, and can jump by several eV between members with the atom that was within reach and how well its hole heals. All the methods share those structures, so their agreement doesn't make such a jump a trend in etching. None has been checked against a measurement. RPBE and rev-vdW-DF2 are single points on the r²SCAN+rVV10 structures and lattice, and of those only rev-vdW-DF2 has dispersion. The cell keeps the untreated lattice, so a modified layer can be strained. Energies have no zero-point, thermal or spin–orbit terms, and none is a barrier."], "members": [{"member": "Cl", "note": "Bonds cut: 9 Pt–Pt and 8 Pt–Cl. It had 1 of its 4 ligands, and took 3 from other atoms. Its own record lists a doubt.", "r²SCAN+rVV10": 6.79, "RPBE": 3.45, "rev-vdW-DF2": 5.94}, {"member": "Br", "note": "Bonds cut: 11 Pt–Br and 9 Pt–Pt. It had 1 of its 4 ligands, and took 3 from other atoms. Its own record lists a doubt.", "r²SCAN+rVV10": 7.64, "RPBE": 3.87, "rev-vdW-DF2": 6.67}, {"member": "I", "note": "Bonds cut: 11 Pt–I and 9 Pt–Pt. It had 1 of its 4 ligands, and took 3 from other atoms. Its own record lists a doubt.", "r²SCAN+rVV10": 9.12, "RPBE": 4.85, "rev-vdW-DF2": 7.96}], "agreement": {"margin": 0.03, "all methods": {"on_each_member's_sign": {"agree": 3, "disagree": 0}, "on_each_pair's_order": {"agree": 3, "disagree": 0}}, "RPBE against r²SCAN+rVV10": {"on_each_member's_sign": {"agree": 3, "disagree": 0}, "on_each_pair's_order": {"agree": 3, "disagree": 0}, "mean_difference": -3.79, "mean_absolute_difference_as_percent_of_the_mean_size": 48.3, "mean_absolute_difference_in_changes_between_members_as_percent_of_their_mean_size": 39.9}, "rev-vdW-DF2 against r²SCAN+rVV10": {"on_each_member's_sign": {"agree": 3, "disagree": 0}, "on_each_pair's_order": {"agree": 3, "disagree": 0}, "mean_difference": -0.993, "mean_absolute_difference_as_percent_of_the_mean_size": 12.7, "mean_absolute_difference_in_changes_between_members_as_percent_of_their_mean_size": 13.3}}}]}